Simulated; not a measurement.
{"formula": "Y6MoO12", "space_group": "R-3", "property": "electronic permittivity and Born charges", "method": {"name": "HSE06 perturbation theory, with the ions held, on the structure from r²SCAN", "program": "dft", "known_error": "In our tests of HSE06 on 19 crystals without moments, the electronic permittivity was typically 2% from the measured one, and at worst 35% too low."}, "notes": ["The indices and the reflectance, at normal incidence, hold well below the gap and above the vibrations, and the polarisability is by Clausius and Mossotti's relation. A single permittivity is a mean over directions, and the single index and the reflectance follow from the mean electronic permittivity. The principal indices are listed lowest first, and the birefringence is their spread.", "Tensors have x along a and y in the plane of a and b, and a Born tensor is that of the atom at its site's listed position, with a row for each direction of the field. An element's sites are numbered in the structure's order.", "The structure's stability wasn't tested in HSE06.", "The remaining notes are on the crystal's structure and ground state.", "The gap in r²SCAN is typically 20 to 30% too narrow, by our tests."], "structure": {"cell": {"a": 9.75, "c": 9.326}, "sites": [["Y", "18f", 0.0424, 0.2551, 0.6439], ["Mo", "3a", 0, 0, 0], ["O", "18f", 0.032, 0.2235, 0.4003], ["O", "18f", 0.0382, 0.1828, 0.888]], "relaxed_in": "r²SCAN", "starting_structure": "a calculated one from the Materials Cloud three-dimensional crystals database, as copied in the data set Massive Atomic Diversity"}, "values": {"electronic_permittivity": 4.14, "refractive_index": 2.04, "principal_refractive_indices": [2.0, 2.053, 2.053], "birefringence": 0.054, "reflectance_below_the_gap": 0.116, "electronic_polarisability_Å3_per_formula_unit": 31.3, "electronic_permittivity_tensor": [[4.22, 0, 0], [0, 4.22, 0], [0, 0, 4.0]], "born_charges_e": [{"site": "Y", "mean": 3.88, "tensor": [[3.97, 0.29, -0.28], [0.22, 3.86, -0.26], [-0.39, 0.17, 3.82]]}, {"site": "Mo", "mean": 7.81, "tensor": [[8.35, -0.27, 0], [0.27, 8.35, 0], [0, 0, 6.71]]}, {"site": "O1", "mean": -2.55, "tensor": [[-2.76, -0.24, -0.13], [-0.18, -2.54, 0.1], [-0.05, -0.06, -2.35]]}, {"site": "O2", "mean": -2.63, "tensor": [[-1.92, 0.77, -0.36], [0.69, -3.4, 1.11], [-0.44, 1.28, -2.58]]}]}, "ground_state": {"method": "r²SCAN", "program": "dft", "energy_above_hull_meV_per_atom": 0, "magnetic_order": "none"}, "run_times": {"this_property": ["HSE06 single point (19 atoms, 3×3×3 k-mesh): 41 s on 16 vCPUs (Intel Xeon).", "HSE06 DFPT permittivity and Born charges with their ground state (19 atoms, 3×3×3 k-mesh): 4.4 min on 16 vCPUs (Intel Xeon).", "Together these used 82 vCPU-minutes."]}}